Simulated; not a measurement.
{"formula": "LiBeN", "space_group": "P2_1/c", "property": "point defect", "of": {"defect": "Be vacancy"}, "method": {"name": "HSE06 supercell at one k-point, with the atoms held where r²SCAN left them after a search in PBEsol, and corrected for its size", "program": "VASP 6.6.1, with our DFT code for the band gap and the permittivities, and pydefect 0.10.1 for the correction", "known_error": "This sort of defect wasn't checked systematically, but donors' levels deeper than 0.1 eV were 0.3 eV from measured ones on average, and anion vacancies' 0.5 eV; it binds localised holes less deeply than our study in r²SCAN, by up to 2 eV in the widest gaps."}, "notes": ["Charges from +4 to −2 were calculated, in a supercell of 96 atoms whose images lie 9.8 Å apart. There, at one mean-value k-point, away from Γ, VASP relaxed 33 defect structures with PBEsol, and then, with r²SCAN, the best at each charge that the defect held. A relaxation stops, often at its first step in the second functional, once it is predicted to gain under 4 meV more in the first or 8 meV in the second, and that gain is counted. One that runs out of steps may have up to 50 meV left. The size correction (after Kumagai and Oba) uses a static permittivity of 7.2 to 10.4 by axis.", "At a charge of 0 or above, the vacancy's holes can bond the anions around it in many ways. So further starting structures brought those anions together, or moved one towards the empty site. The most promising new structures, if any, were also relaxed in r²SCAN, and count where it finds them clearly lower. A still lower one isn't ruled out.", "Each charge's spin was chosen at a k-point that splits degenerate levels, and in PBEsol unless another came close there, so a higher one may be the true one. Only the nearest neighbours are listed, so longer bonds may be left out.", "The remaining notes are on the crystal's structure and ground state.", "The gap in r²SCAN is typically 20 to 30% too narrow, by our tests."], "caution": "Some of these results are doubtful; see the notes after them.", "values": {"host_band_gap_eV": 3.9, "stable_charges": null, "transition_levels": [{"charges": "+3/0", "above_valence_band_eV": null, "below_conduction_band_eV": null}, {"charges": "0/-1", "above_valence_band_eV": 1.37, "below_conduction_band_eV": 2.53}, {"charges": "-1/-2", "above_valence_band_eV": 1.8, "below_conduction_band_eV": 2.1}]}, "structure": {"cell": {"a": 4.518, "b": 4.722, "c": 5.777, "beta": 125.09}, "sites": [["Li", "4e", 0.1763, 0.042, 0.4119], ["Be", "4e", 0.4189, 0.6073, 0.6071], ["N", "4e", 0.3482, 0.6958, 0.3001]], "relaxed_in": "r²SCAN", "starting_structure": "a measured one from the Crystallography Open Database"}, "ground_state": {"method": "r²SCAN", "program": "our DFT code", "energy_above_hull_meV_per_atom": 0, "magnetic_order": "none"}, "notes_on_the_results": {"notes": ["VASP then ran HSE06 on eight of the defect's structures and on the perfect cell, with the atoms held. Those are the states that were stable in r²SCAN or might become so, and the hybrid hasn't tested any other charge. The valence-band top is the perfect cell's highest level, moved by r²SCAN's step from its k-point to the true top, and the gap of 3.9 eV is HSE06's by our DFT code.", "The study in r²SCAN has these doubts. The closed shell at a charge of +2 came out unstable beside a stable open one, from whose structure it wasn't started. So a lower form or spin of it may have been missed, and its energy and levels aren't settled. With the Fermi level at the conduction-band bottom, Li on Be's site and a distant vacancy of Li together cost 0.8 eV less, so there this vacancy may turn into such a pair. The hybrid ran only on its structures, so a level beside a charge of +2 isn't settled here either.", "As the Fermi level rises through the gap, the defect's charge seems to go from +3 to 0, then −1, then −2. (+3/0) isn't settled, and came out 0.82 eV above the valence-band top and 3.08 eV below the conduction-band bottom. It takes more than one electron at once (negative U), and there the charge +2 lies 0.23 eV higher and +1 lies 1.36 eV higher. (0/−1) lies 1.37 eV above the valence-band top and 2.53 eV below the conduction-band bottom. (−1/−2) lies 1.80 eV above the valence-band top and 2.10 eV below the conduction-band bottom.", "Counting from the valence-band top, the study from r²SCAN's energies, in the same gap, has (+3/0) at 0.70 eV; (0/−1) unsettled at 1.42 eV; (−1/−2) at 2.14 eV. That study's energy at a charge of −1 isn't plain r²SCAN's, whose self-interaction tends to spread a carrier. The trapped hole's energy is taken from its orbital, as calculated in the same structure without that carrier. Not all of that study's levels are settled.", "At a charge of −2, its 3 nearest N (at first 1.62 to 1.67 Å away) move about 0.2 Å outwards. At a charge of −1, with one unpaired electron and 61% of the atoms' spin on one N, its 3 nearest N (at first 1.62 to 1.67 Å away) move about 0.2 Å outwards. At a charge of 0, with two unpaired electrons and 75% of the atoms' spin on three N, its 3 nearest N (at first 1.62 to 1.67 Å away) move about 0.15 Å outwards. At a charge of +3, with one unpaired electron and 62% of the atoms' spin on one N, one N atom nearby moves 1.7 Å, into the empty site, and then has 2 N at 1.44 Å.", "At a charge of +4, HSE06 leaves a force of 1.1 eV/Å, net of any in the perfect cell, on an atom of a localised state that misses being stable by 0.19 eV, so that state might gain up to some tenths of an eV by relaxing. With self-interaction taken out, the study in r²SCAN traps a hole 2.14 eV from the valence-band top, at a charge of −1. Methods can differ by half an eV or more on such a carrier, even on one structure.", "HSE06 often makes so wide a gap too narrow, by a few tenths of an eV or, in the widest, by over 2 eV, so levels may lie further from one edge or both than is given, and one just inside the true gap may be missed.", "The remaining notes are on the crystal's structure and ground state.", "Only estimates put some other structures of this formula higher, so one may still be lower. They rest partly on a stored DFT result in our DFT code's r²SCAN+rVV10, shifted by a fit to the scale of our DFT code's r²SCAN, and partly on structures that a learned potential relaxed, and DFT didn't."]}, "run_times": {"this_property": ["Our DFT code, r²SCAN single point (12 atoms, 90 k-points): 7 s on 4 vCPUs (AMD EPYC).", "Our DFT code, HSE06 single point with band energies (12 atoms, 48 k-points, bands at 1 k-point): 16 s on 16 vCPUs (AMD EPYC).", "Our DFT code, r²SCAN single point with band energies (12 atoms, 180 k-points, bands at 4 k-points): 7 s on 4 vCPUs (AMD EPYC).", "Our DFT code, r²SCAN DFPT Γ-point phonons, permittivity and Born charges with their ground state (12 atoms, 90 k-points, further k-points of its own for the field's response): 19 s on 16 vCPUs (AMD EPYC).", "pydefect, finite-size charge corrections, 43 runs: 2 to 8 s each on 4 vCPUs (AMD EPYC), summing to 2.2 min.", "Its runs, timed or not, include those on the perfect crystal, and the semilocal search for the defect's structures."]}}